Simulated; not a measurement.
{"material": "amorphous SiO₂/largely crystalline HfO₂ with an oxide layer of 75% Ta and 25% Sn", "family": "dipole layers between amorphous silica and largely crystalline hafnia", "design": {"dopant": "Ta", "codopant": "Sn", "share": 25}, "added_cations_1e14_per_cm2": {"Sn": 1.81, "Ta": 5.44}, "method": "Learned potentials made this structure. NEP89 quenched the two films, and PET-MAD relaxed them, and then, with every mass set to 25 u, melted the middle of the stack at 5000 K, held it at 3200 K for 4.5 ps, cooled it to 1400 K in 9 ps and then to 100 K, and relaxed it. r²SCAN at 500 eV (PAW, Γ point, dipole correction) then relaxed it for up to 12 steps, towards 0.12 eV/Å. Atoms tagged 0 stayed where the potentials put them, and those tagged 2 moved as one body. The undoped stacks' and crystalline oxides' values were calculated beforehand in the DFT code, with the same PAW files. A threshold shift is the vacuum step of a blank, which is the same stack with a layer of HfO₂, less this stack's.", "check_against_measurements": "This method missed its check: for six elements, differences between mean shifts were 0.32 V off, where 0.25 was allowed and predicting no change gives 0.44. That supports a large change's direction, and not its size. The other quantities are unchecked. No measured shift was compared for Sn.", "limits": "There is no silicon channel, gate metal or fixed charge, and the layer was put at the interface by hand. The potentials have no explicit long-range electrostatics. PET-MAD's energies favour large dipoles more than r²SCAN's do, so it probably exaggerates differences between layers. The slab's free faces can set its gap. The melt's height is fixed by an assumed volume for each oxide, which the added thickness mostly repeats.", "note": "This is one small glass. Its step scatters from glass to glass by 0.6 to 1.2 V, depending on the layer, so only the mean of many is a prediction. A state's shares are as the DFT code divides it among the atoms, and another division would give other shares.", "zero_of_the_shifts": "The blank only adds HfO₂ to HfO₂, which should shift nothing, yet its vacuum step lies 0.26 ± 0.05 V from that of the stack with no layer, for an unknown cause. So the zero of these shifts is unsure by about that much, and those from the blank were mostly more negative than the measured ones. This layer's mean shift is negative from the blank and positive from the stack with no layer, so the calculation doesn't show which way it moves a threshold.", "threshold_shift_of_all_cells_V": {"mean": -0.155, "standard_error": 0.073, "cells": 118, "mean_from_the_stack_with_no_layer": 0.145}, "r2SCAN": {"vacuum_step_hafnia_less_silica_eV": -1.952, "slab_gap_eV": 1.926, "highest_filled_state_shares": {"O": 0.95, "Si": 0.05, "Hf": 0.0, "Ta": 0.0, "Sn": 0.0}, "lowest_empty_state_shares": {"O": 0.53, "Si": 0.0, "Hf": 0.05, "Ta": 0.09, "Sn": 0.32}, "threshold_shift_V": 0.364, "largest_force_left_eV_per_angstrom": 1.217, "dopants": {"Sn": {"effective_coordination_number": 4.37, "oxygen_bond_angstrom": 2.003, "share_of_its_oxygens_on_Si": 0.0, "share_of_its_oxygens_on_Hf": 0.89}, "Ta": {"effective_coordination_number": 4.83, "oxygen_bond_angstrom": 1.926, "share_of_its_oxygens_on_Si": 0.27, "share_of_its_oxygens_on_Hf": 0.58}}, "Si_O_Si_bridges": 44, "oxygens_on_one_Si": 9, "O_O_bonds": 0}, "structure_from_the_learned_potentials": {"cell_angstrom": [10.5, 10.5, 30.0], "elements": "O Si O O Si O O O O O O O Si Si O O Si Si O O Si O O O O O O Si Si O Si Si O Si Si Si O Si O O O Si Si O O O O O Si Si O O Si Si O O O O O O Si O O O O Si O O O O Si O O O O Hf O O Hf O O O O O O O Hf O O O O O O Hf O O O O Hf O O O Hf Hf O O Hf Hf O O O O O O O O Hf O Hf O Hf Hf O Hf O Hf O Hf O Hf Hf O Hf O O Hf O Hf Hf O O Hf O Hf Ta Ta Sn O O Ta O O O O O O O O Sn O Ta O O Ta O O Ta O O O O", "tags": "111010100010011100000100100111111011000101011111000100100001010010110010122222112211112221212122112212111122211111121222122221212111212122211211111111111111111111111111111", "positions_angstrom": [[0.454, 6.114, 11.59], [0.282, 8.455, 13.753], [0.017, 1.219, 10.407], [10.174, 3.996, 5.386], [5.28, 2.846, 11.342], [6.128, 1.006, 5.864], [5.668, 1.598, 10.362], [4.032, 7.667, 8.487], [0.287, 7.834, 7.702], [8.171, 8.088, 8.051], [4.352, 2.492, 12.657], [9.475, 1.37, 5.777], [5.433, 10.312, 6.758], [3.077, 3.969, 9.615], [9.609, 9.148, 10.024], [8.783, 0.082, 12.005], [9.619, 8.668, 8.451], [2.504, 10.096, 7.019], [2.319, 4.42, 5.764], [2.261, 8.677, 6.217], [0.765, 8.012, 6.157], [6.913, 6.718, 10.115], [1.303, 0.606, 6.647], [10.314, 9.224, 5.546], [7.038, 8.731, 11.584], [5.412, 8.695, 6.44], [7.575, 3.194, 5.688], [10.252, 4.658, 11.504], [2.482, 10.211, 12.322], [2.24, 5.22, 10.094], [6.044, 7.495, 11.235], [9.248, 0.226, 10.441], [10.07, 4.135, 9.984], [4.936, 7.294, 7.183], [1.989, 6.436, 11.095], [1.153, 2.158, 11.054], [6.409, 2.52, 7.99], [6.594, 1.3, 9.051], [6.242, 6.45, 7.63], [2.158, 2.644, 9.874], [8.523, 5.543, 8.61], [8.129, 9.239, 12.625], [10.264, 0.127, 6.431], [8.068, 0.965, 9.613], [0.675, 3.406, 12.004], [0.093, 9.385, 15.063], [2.794, 4.946, 15.304], [4.635, 8.008, 10.76], [9.132, 2.937, 6.094], [0.816, 5.0, 6.018], [6.099, 10.469, 8.241], [9.324, 8.228, 13.065], [6.217, 2.586, 6.365], [9.75, 4.507, 8.483], [2.045, 7.774, 10.232], [9.269, 3.171, 7.698], [0.504, 5.069, 7.616], [4.152, 6.164, 6.306], [0.719, 6.55, 5.454], [3.239, 9.891, 10.974], [3.755, 4.588, 6.537], [3.292, 0.035, 13.755], [2.544, 9.824, 8.612], [3.454, 4.271, 8.101], [9.132, 2.818, 18.745], [7.463, 6.754, 8.623], [4.428, 3.888, 10.461], [6.611, 3.615, 11.782], [3.888, 0.28, 6.617], [4.923, 3.544, 6.038], [3.334, 8.672, 9.732], [9.679, 10.195, 7.893], [3.834, 0.733, 20.966], [2.768, 2.483, 22.594], [0.043, 2.475, 22.789], [4.173, 7.725, 23.084], [2.801, 0.726, 24.545], [8.052, 0.727, 24.546], [8.748, 1.572, 17.218], [1.546, 2.504, 14.509], [0.036, 5.972, 22.793], [8.046, 4.226, 24.56], [1.295, 2.787, 20.006], [6.741, 2.438, 16.995], [8.908, 3.134, 15.913], [4.223, 0.047, 18.435], [9.419, 4.222, 23.085], [2.796, 4.224, 24.555], [0.362, 0.72, 24.604], [7.639, 0.526, 18.623], [2.76, 5.969, 22.597], [6.252, 2.412, 20.039], [8.01, 5.969, 22.599], [8.067, 6.075, 20.374], [8.019, 2.485, 22.599], [0.043, 9.47, 22.785], [9.038, 0.705, 20.951], [4.346, 7.59, 21.026], [1.51, 2.474, 24.177], [8.049, 7.723, 24.55], [7.596, 5.403, 17.413], [5.608, 7.729, 24.614], [2.843, 6.612, 14.31], [8.104, 9.482, 20.085], [5.343, 4.86, 16.644], [9.089, 4.189, 20.919], [4.172, 4.226, 23.084], [6.761, 2.478, 24.181], [5.289, 9.474, 22.792], [7.34, 7.692, 19.313], [1.248, 5.65, 19.949], [3.856, 7.938, 15.295], [9.391, 7.763, 20.897], [9.567, 5.92, 18.997], [6.338, 5.387, 19.814], [0.358, 7.723, 24.609], [3.156, 6.133, 20.296], [5.612, 0.726, 24.607], [9.424, 7.721, 23.081], [5.605, 4.226, 24.613], [5.874, 6.329, 18.127], [4.178, 0.728, 23.081], [2.797, 7.722, 24.552], [6.756, 5.975, 24.184], [5.294, 2.478, 22.792], [5.727, 1.426, 18.421], [5.286, 5.977, 22.798], [4.324, 9.41, 20.137], [2.767, 9.473, 22.596], [3.516, 4.056, 17.021], [0.225, 4.116, 19.029], [7.977, 5.512, 14.741], [1.509, 9.47, 24.177], [3.774, 5.546, 18.478], [8.019, 9.473, 22.597], [3.154, 2.538, 20.397], [0.355, 4.221, 24.611], [9.429, 0.722, 23.079], [6.759, 9.474, 24.179], [3.832, 4.303, 20.986], [2.976, 6.374, 12.373], [1.505, 5.97, 24.181], [4.553, 8.025, 18.422], [4.019, 9.131, 16.88], [3.231, 1.927, 14.11], [7.142, 4.954, 13.09], [8.141, 2.421, 20.497], [9.902, 9.235, 18.836], [5.611, 10.362, 16.274], [0.304, 7.48, 19.308], [6.248, 3.844, 14.33], [8.898, 4.772, 12.338], [3.961, 2.381, 15.73], [0.955, 7.098, 14.295], [6.164, 9.904, 20.297], [1.92, 1.248, 12.162], [2.011, 8.01, 19.894], [6.45, 7.713, 16.503], [0.45, 4.157, 15.269], [3.992, 2.704, 18.53], [7.028, 9.278, 15.806], [7.248, 9.5, 13.969], [1.304, 9.162, 12.699], [7.218, 4.239, 16.036], [6.091, 6.454, 12.531], [1.318, 4.002, 17.349], [0.292, 9.545, 16.951], [8.588, 9.994, 16.488], [0.118, 0.906, 17.223], [2.133, 9.696, 16.946], [0.603, 7.602, 17.456]]}, "structure_after_r2SCAN": {"cell_angstrom": [10.5, 10.5, 30.0], "elements": "O Si O O Si O O O O O O O Si Si O O Si Si O O Si O O O O O O Si Si O Si Si O Si Si Si O Si O O O Si Si O O O O O Si Si O O Si Si O O O O O O Si O O O O Si O O O O Si O O O O Hf O O Hf O O O O O O O Hf O O O O O O Hf O O O O Hf O O O Hf Hf O O Hf Hf O O O O O O O O Hf O Hf O Hf Hf O Hf O Hf O Hf O Hf Hf O Hf O O Hf O Hf Hf O O Hf O Hf Ta Ta Sn O O Ta O O O O O O O O Sn O Ta O O Ta O O Ta O O O O", "tags": "111010100010011100000100100111111011000101011111000100100001010010110010122222112211112221212122112212111122211111121222122221212111212122211211111111111111111111111111111", "positions_angstrom": [[0.508, 6.099, 11.643], [0.267, 8.58, 13.779], [0.105, 1.201, 10.398], [10.174, 3.996, 5.386], [5.367, 2.841, 11.312], [6.128, 1.006, 5.864], [5.716, 1.544, 10.409], [4.032, 7.667, 8.487], [0.287, 7.834, 7.702], [8.171, 8.088, 8.051], [4.416, 2.552, 12.642], [9.475, 1.37, 5.777], [5.433, 10.312, 6.758], [3.174, 3.985, 9.631], [9.6, 9.17, 10.028], [8.756, 0.2, 11.93], [9.619, 8.668, 8.451], [2.504, 10.096, 7.019], [2.319, 4.42, 5.764], [2.261, 8.677, 6.217], [0.765, 8.012, 6.157], [6.963, 6.796, 10.135], [1.303, 0.606, 6.647], [10.314, 9.224, 5.546], [6.971, 8.77, 11.712], [5.412, 8.695, 6.44], [7.575, 3.194, 5.688], [10.318, 4.649, 11.493], [2.548, 10.21, 12.311], [2.422, 5.215, 10.279], [6.044, 7.522, 11.243], [9.276, 0.27, 10.37], [10.132, 4.148, 9.976], [4.936, 7.294, 7.183], [2.043, 6.467, 11.187], [1.22, 2.158, 11.046], [6.409, 2.52, 7.99], [6.594, 1.3, 9.051], [6.242, 6.45, 7.63], [2.265, 2.658, 9.919], [8.523, 5.543, 8.61], [8.116, 9.397, 12.613], [10.264, 0.127, 6.431], [8.113, 1.041, 9.55], [0.717, 3.389, 12.006], [0.166, 9.578, 15.057], [2.512, 4.787, 15.342], [4.629, 7.985, 10.764], [9.132, 2.937, 6.094], [0.816, 5.0, 6.018], [6.099, 10.469, 8.241], [9.307, 8.408, 13.109], [6.217, 2.586, 6.365], [9.75, 4.507, 8.483], [2.054, 7.771, 10.273], [9.269, 3.171, 7.698], [0.504, 5.069, 7.616], [4.152, 6.164, 6.306], [0.719, 6.55, 5.454], [3.269, 9.894, 10.962], [3.755, 4.588, 6.537], [3.413, 0.073, 13.741], [2.544, 9.824, 8.612], [3.454, 4.271, 8.101], [9.308, 3.114, 18.78], [7.463, 6.754, 8.623], [4.585, 3.872, 10.382], [6.696, 3.581, 11.802], [3.888, 0.28, 6.617], [4.923, 3.544, 6.038], [3.324, 8.662, 9.706], [9.679, 10.195, 7.893], [4.004, 1.111, 20.938], [2.946, 2.864, 22.577], [0.22, 2.855, 22.772], [4.35, 8.105, 23.067], [2.978, 1.107, 24.528], [8.229, 1.107, 24.528], [8.82, 1.876, 17.28], [1.491, 2.478, 14.384], [0.214, 6.352, 22.776], [8.224, 4.606, 24.542], [1.463, 3.241, 20.177], [6.991, 2.687, 16.957], [9.313, 3.55, 15.964], [4.21, 0.332, 18.405], [9.596, 4.602, 23.067], [2.974, 4.604, 24.537], [0.539, 1.1, 24.586], [7.789, 0.812, 18.617], [2.937, 6.35, 22.58], [6.381, 2.723, 19.971], [8.187, 6.35, 22.582], [8.203, 6.484, 20.366], [8.196, 2.866, 22.581], [0.22, 9.85, 22.768], [9.133, 1.077, 20.922], [4.511, 7.936, 20.996], [1.687, 2.855, 24.159], [8.226, 8.103, 24.532], [7.72, 5.736, 17.357], [5.785, 8.11, 24.597], [2.649, 6.593, 14.481], [8.18, 9.864, 20.11], [5.48, 5.126, 16.579], [9.249, 4.56, 20.874], [4.35, 4.606, 23.066], [6.938, 2.858, 24.164], [5.466, 9.855, 22.775], [7.467, 8.052, 19.276], [1.38, 6.106, 19.976], [3.606, 7.918, 15.546], [9.542, 8.182, 20.846], [9.707, 6.324, 18.996], [6.515, 5.725, 19.773], [0.535, 8.103, 24.592], [3.316, 6.483, 20.312], [5.79, 1.106, 24.589], [9.602, 8.101, 23.064], [5.782, 4.606, 24.596], [6.004, 6.671, 18.112], [4.355, 1.108, 23.063], [2.974, 8.103, 24.534], [6.934, 6.355, 24.167], [5.471, 2.859, 22.774], [5.828, 1.569, 18.462], [5.463, 6.358, 22.781], [4.298, 9.745, 20.131], [2.944, 9.854, 22.579], [3.742, 4.308, 17.072], [0.314, 4.511, 19.264], [8.108, 5.676, 14.64], [1.686, 9.85, 24.159], [3.886, 5.815, 18.451], [8.196, 9.853, 22.58], [3.334, 2.916, 20.43], [0.532, 4.602, 24.593], [9.606, 1.102, 23.062], [6.936, 9.855, 24.161], [4.042, 4.681, 20.953], [2.927, 6.514, 12.562], [1.682, 6.35, 24.163], [4.67, 8.319, 18.397], [4.096, 9.374, 16.852], [3.287, 1.951, 14.029], [7.2, 4.983, 13.017], [8.233, 2.794, 20.516], [10.082, 9.696, 18.814], [5.709, 10.636, 16.327], [0.46, 7.916, 19.315], [6.385, 3.934, 14.387], [8.952, 4.762, 12.32], [3.904, 2.51, 15.661], [0.821, 7.198, 14.381], [6.195, 10.286, 20.126], [2.011, 1.272, 12.192], [2.201, 8.458, 19.812], [6.527, 8.018, 16.422], [0.823, 3.452, 15.875], [4.172, 2.984, 18.495], [7.153, 9.602, 15.808], [7.326, 9.822, 13.986], [1.353, 9.208, 12.751], [7.385, 4.548, 15.994], [6.09, 6.424, 12.504], [1.453, 4.141, 17.588], [0.408, 9.874, 16.894], [8.728, 10.351, 16.488], [0.24, 1.386, 16.962], [2.233, 10.114, 16.846], [0.687, 8.037, 17.426]]}, "run_times": ["melt and quench of 2 cells with the learned potential PET-MAD, 64 runs (171 atoms): 2,475 to 5,397 s each on 4 vCPUs (AMD EPYC, Intel Xeon).", "r²SCAN relaxation, 128 runs (171 atoms): 139 to 2,448 s each on 16 vCPUs (AMD EPYC, Intel Xeon).", "HSE06 single point, 4 runs (171 atoms): 484 to 1,053 s each on 16 vCPUs (AMD EPYC, Intel Xeon)."]}